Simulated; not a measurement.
{"formula": "PdSnSe4", "space_group": "P2/m", "property": "relaxed structure and formation energy", "method": {"name": "r²SCAN+rVV10", "program": "dft", "known_error": "On layered crystals in our tests, it missed measured formation enthalpies by 0.08 eV per atom and volumes by 1.9% on average. Its competing phases and elements may have used any of our builds. Put on one zero, their energies agreed within 0.13 meV per atom in nine of ten, but about one magnetic run in fifty ended in another state."}, "notes": ["A learned potential took the relaxation's first steps, and DFT finished it. No distortion of lower symmetry was looked for, except any that an order of spins or orbitals brings, so the crystal may be unstable against one.", "The values with spin–orbit coupling rest on a further run, with no atom moved. All the others leave it out.", "The hull is built from a list of measured and predicted phases of these elements, in the same method. Most of those were relaxed by a learned potential and then loosely by DFT, which in a few left the potential's cell as it was.", "In our tests the cohesive energies of 22 transition metals missed by 0.4 eV per atom on average, and a compound carries its elements' errors in proportion.", "The states at the Fermi level are averaged over about 0.1 eV.", "A label such as Se1 counts that element's sites, in the structure's order.", "The formation energy is relative to fcc Pd (ferromagnetic in r²SCAN+rVV10, unlike the real metal; the moments lower that metal by about 10 meV per Pd atom), grey Sn and trigonal Se."], "values": {"formation_energy_eV_per_atom": -0.38, "energy_above_hull_meV_per_atom": 7, "cohesive_energy_eV_per_atom": 3.5, "band_gap_eV": 0.0, "states_at_fermi_level_per_eV_per_atom": 0.1, "unenhanced_sommerfeld_coefficient_mJ_per_K2_per_mol_of_atoms": 0.24, "density_g_per_cm3": 6.48, "volume_Å3_per_atom": 23.11, "magnetic_order": "none", "formation_energy_with_spin_orbit_eV_per_atom": -0.377, "band_gap_with_spin_orbit_eV": 0.0, "states_at_fermi_level_with_spin_orbit_per_eV_per_atom": 0.11, "dimensions_of_bonding": 2, "is_polar": false, "nearest_neighbours_Å": {"Pd–Se": 2.53, "Sn–Se": 2.67}, "neighbours": {"Pd": "6 Se (4 at 2.53 and 2 at 2.56 Å) [PdSe₆ octahedron, angles 83 to 97°]", "Sn": "6 Se (2 at 2.67 and 4 at 2.71 Å) [SnSe₆ octahedron, angles 85 to 95°]", "Se1": "1 Pd at 2.56 Å and 2 Sn at 2.71 Å", "Se2": "2 Pd at 2.53 Å and 1 Sn at 2.67 Å"}, "shortest_distances_of_other_pairs_Å": {"Pd–Sn": 3.77, "Pd–Pd": 3.79, "Sn–Sn": 3.79}, "lowest_mixture_of_other_formulas": [{"formula": "PdSe2", "space_group": "P-3m1", "share_of_atoms": 0.5, "formation_energy_eV_per_atom": -0.323, "structure_is_by_analogy": true}, {"formula": "SnSe2", "space_group": "P-3m1", "share_of_atoms": 0.5, "formation_energy_eV_per_atom": -0.443, "structure_is_from": "the Materials Project"}], "energy_above_that_mixture_meV_per_atom": 3}, "structure": {"cell": {"a": 5.611, "b": 3.795, "c": 6.514, "beta": 91.38}, "sites": [["Pd", "1a", 0, 0, 0], ["Sn", "1f", 0, 0.5, 0.5], ["Se", "2m", 0.2702, 0, 0.3214], ["Se", "2n", 0.2434, 0.5, 0.857]], "relaxed_in": "r²SCAN+rVV10", "before_relaxation": {"source": "a calculated one from the Alexandria database", "space_group": "P2/m", "cell": {"a": 5.673, "b": 3.853, "c": 6.623, "beta": 93.03}, "sites": [["Pd", "1a", 0, 0, 0], ["Sn", "1f", 0, 0.5, 0.5], ["Se", "2m", 0.2709, 0, 0.3282], ["Se", "2n", 0.2401, 0.5, 0.864]]}}, "notes_on_the_results": {"notes": ["Through its 6 Se, Pd shares edges with 2 Pd and 4 Sn. Through its 6 Se, Sn shares edges with 4 Pd and 2 Sn.", "The strongest bonds, judged by their lengths, form layers, and the shortest contact between those is Se–Se at 3.39 Å.", "The crystal lies 7 meV per atom above another structure of this formula, one from OQMD in space group C2/m. That structure has a formation energy of −0.387 eV per atom and 23.3 Å³ per atom, and is listed with 6 atoms in its primitive cell. On its own mesh of k-points, that structure's gap is 0.2 eV in r²SCAN+rVV10 (a full calculation, which looks between those k-points, may find it up to 1 eV narrower, or closed).", "The PdSe₂ in the mixture lies 9 meV per atom below a measured form, which is in space group Pbca (COD 1539273).", "No lower state came from starting with parallel spins.", "It has no gap, as the valence and conduction bands overlap, by at least 0.36 eV.", "With spin–orbit coupling it has no gap, as the valence and conduction bands overlap by at least 0.39 eV. Without it there is none, as they overlap by at least 0.36 eV. The two overlaps come from different k-points, so a change in them needn't all be the coupling's."]}, "run_times": {"relaxation_and_ground_state": ["The learned potential PET-MAD, first guess at the structure, which DFT may not use (6 atoms): 15 s on 4 vCPUs (AMD EPYC).", "r²SCAN+rVV10 single point, 2 runs (6 atoms): 7 s (240 k-points, light settings) and 8 s (60 k-points, spin-polarised) on 4 vCPUs (Intel Xeon).", "r²SCAN+rVV10 single point, 2 runs (6 atoms, 240 k-points, spin-polarised, light settings): 5 to 6 s each on 16 vCPUs (Intel Xeon).", "r²SCAN+rVV10 relaxation, 3 runs (6 atoms, 7 steps): from 18 s (144 k-points) to 42 s (648 k-points) on 16 vCPUs (Intel Xeon), summing to 99 s.", "r²SCAN+rVV10 single point with band energies, 2 runs (6 atoms, 324 k-points): 10 s (bands at 427 k-points) and 43 s (bands at 1,476 k-points) on 16 vCPUs (Intel Xeon).", "r²SCAN+rVV10 single point with band energies, 2 runs (6 atoms, 324 k-points): 14 s (bands at 9 k-points) and 35 s (bands at 19 k-points) on 4 vCPUs (Intel Xeon).", "r²SCAN+rVV10 single point with density of states (6 atoms, 144 k-points, 1,152-point k-mesh for the density of states): 20 s on 16 vCPUs (Intel Xeon).", "r²SCAN+rVV10+SOC single point with density of states (6 atoms, 144 k-points, 1,152-point k-mesh for the density of states): 23 s on 16 vCPUs (Intel Xeon).", "r²SCAN+rVV10+SOC single point with band energies (6 atoms, 144 k-points, bands at 13 k-points): 18 s on 16 vCPUs (Intel Xeon).", "Together these used 65 vCPU-minutes."]}}